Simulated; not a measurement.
{"film": "amorphous In–Ga–Zn oxide (In:Ga:Zn = 5:1:6)", "defect": "one added H", "method": "Plane-wave PAW DFT in VASP 6.6.1, with the potentials In_d, Ga_d_GW, Zn, O and H, at 450 eV, in a periodic amorphous cell of about 72 metal atoms, made self-consistent at the one k-point (¼, ¼, ¼). Each run begins with a rough one in PBEsol, which in a charged cell gives a BRMIX warning, as it starts from neutral atoms. Every run is a single point at a structure that r²SCAN relaxed in our DFT code, in a cell that a learned potential had quenched. A defect's structure is a minimum from a search about one site. It needn't be the lowest there, nor its charge the stable one. The cell has one defect for about 100 O, and a uniform background cancels any charge. Its O are matched to the perfect film's by the least movement, which also names any vacant site, and a distance from the defect is from the nearest of that site and its H. r²SCAN and LAK are meta-GGAs, and HSE06 is a screened hybrid. A quadrupole coupling, as NMR sees it, is C_Q = eQV_zz/h, where V_zz is the largest principal value in size of the electric field gradient at the nucleus, with the atoms at rest and no spin. η is that tensor's asymmetry, from 0 to 1, and near 1 the sign of C_Q means little. Q is 2.85783 for ²H, −25.58 for ¹⁷O, 772 for ¹¹⁵In, 107 for ⁷¹Ga and 122 for ⁶⁷Zn, in mb (Pyykkö, Mol. Phys. 116, 1328, 2018), the last good to 8%. The cores are frozen, so their polarisation is left out. The atoms described are any H, any hydroxyl's O, the nearest metal to any H on metal and, where electrons are trapped, the nearby metal or pair of metals whose spheres gain most s electrons in r²SCAN. Beside an H, those must also match the metals that hold the electrons in our DFT code. If that leaves no O or no metal, the most changed one is added, which is that within 4 Å whose 1s level the defect moves most, up or down. In, Ga and Zn count as bonded to O within 2.65, 2.35 and 2.5 Å, and to H within 2.45, 2.2 and 2.25, and H to O within 1.3.", "film's_making": "The film is modelled by 7 cubic, periodic and stoichiometric cells of 162 atoms, with no surface and no hydrogen of their own. A learned potential cooled each from a melt, at 10 K/ps from 1,900 to 700 K, at no pressure. 1 more of this film's cells was dropped for beginning to crystallise. r²SCAN relaxed the cells to zero pressure, though a cube keeps a shear stress of about 1 GPa, and aged them: it put a vacancy (neutral, and +2) or a proton at each O, or a hydride beside each metal atom, relaxed, undid that and relaxed again, and kept any form that was over 0.04 eV lower with no O–O or metal–metal bond. A wider search can still find lower ones. A sputtered or ALD film isn't made so, and its structure may differ.", "known_errors": "Against PySCF's r²SCAN with all electrons in 11 small molecules, the gradients at In, Ga and Zn were on average 10 to 12% too small with the usual potentials, and 2 to 4% with semicore ones, which free the next s and p shells. With either they were about 4% too small at O, and 3% too large at H. In four cells of amorphous InGaZnO₄, semicore potentials raised In's by 10%, Ga's by 9% and Zn's by 4%. No value here is corrected for that. In five defects' cells with the usual potentials, a cutoff of 600 eV or four k-points moved an element's in r²SCAN by under 1% on average. No larger cell was tried, and no second code has repeated a film.", "lab_check": "Against seven measured couplings of Zn, Ga and O in crystalline oxides and hydroxides, r²SCAN's median miss was 20%, which misses our bar of 15%, LAK's 20% and HSE06's 18%. r²SCAN's were 20 to 26% too small at three Ga, 43% at the one Zn, and up to 17% too large at three O. With semicore potentials, which we tried afterwards, its median miss was 18%. We found none at In or H, or in a film.", "series": "Quadrupole couplings: added H atoms in amorphous In–Ga–Zn oxide (In:Ga:Zn = 5:1:6)", "cell": {"name": "cell 5, site 156", "atoms_with_no_defect": "In30 Ga6 Zn36 O90", "side_Å": 12.78, "film's_density_g/cm³": 6.14}, "charge": "+1", "hydrogen_is": "a hydroxyl", "atoms_within_4_Å_of_the_defect_or_described_below,_by_their_numbers_in_this_cell,_xyz_in_Å": "H 162: 0.00 0.00 0.00; O 156: -0.97 0.07 -0.10; O 146: 1.85 -0.82 -0.60; O 113: 1.08 1.95 -1.00; Zn 71: -1.00 1.71 -1.46; Zn 61: -1.48 -1.81 -0.80; Zn 45: -1.82 0.21 1.72; Zn 43: 1.32 -2.16 0.77; Zn 50: 2.64 0.91 -0.19; O 103: 0.75 -1.47 2.45; O 131: -0.11 -3.03 -0.23; In 18: 0.94 -0.56 -2.86; O 93: -0.94 -1.54 -2.66; O 151: -1.08 1.30 3.08; O 108: -0.52 1.06 -3.36; O 75: -1.46 3.30 -0.29; O 118: -2.32 -1.49 2.55; In 29: 0.60 3.76 -0.01; O 126: -3.06 1.53 -1.76; O 157: 3.52 0.62 1.55; O 100: -3.75 0.24 1.13; O 94: -3.32 -2.09 -0.25; In 4: 2.33 -0.41 3.18; Zn 59: -3.89 -0.01 -0.79", "about_this_form": ["The film doesn't go back once this defect is undone, so its changes include a lasting rearrangement."], "nuclei": [{"nucleus": "²H of atom 162", "is": "a hydroxyl's H", "neighbours_(and_how_many_O_each_metal_has)": "nearest O at 0.974 and 2.11 Å; its O has Zn at 2.01 Å (4 O), Zn at 2.08 Å (4 O), Zn at 2.14 Å (5 O)", "C_Q_MHz": {"r²SCAN": 0.273, "LAK": 0.273, "HSE06": 0.274}, "η": {"r²SCAN": 0.01, "LAK": 0.01, "HSE06": 0.01}}, {"nucleus": "¹⁷O of atom 156", "is": "a hydroxyl's O", "neighbours_(and_how_many_O_each_metal_has)": "Zn at 2.01 Å (4 O), Zn at 2.08 Å (4 O), Zn at 2.14 Å (5 O); H at 0.974 Å", "from_the_defect_Å": 0.97, "in_the_perfect_film": "Zn at 1.95 Å (4 O), Zn at 2.01 Å (5 O), Zn at 2.04 Å (4 O), Zn at 2.07 Å (4 O)", "moved_from_there_Å": 0.17, "in_the_perfect_film_in_r²SCAN": {"C_Q_MHz": 2.05, "η": 0.56}, "C_Q_MHz": {"r²SCAN": -5.52, "LAK": -5.82, "HSE06": -5.57}, "η": {"r²SCAN": 0.17, "LAK": 0.16, "HSE06": 0.18}}, {"nucleus": "⁶⁷Zn of atom 43", "is": "the most changed metal within 4 Å", "neighbours": "O at 1.90, 1.95, 1.99 and 2.09 Å; nearest metal Zn at 2.89 Å", "from_the_defect_Å": 2.65, "in_the_perfect_film": "O at 1.90, 1.94, 1.99 and 2.07 Å; nearest metal Zn at 2.69 Å", "moved_from_there_Å": 1.2, "in_the_perfect_film_in_r²SCAN": {"C_Q_MHz": -17.9, "η": 0.48}, "C_Q_MHz": {"r²SCAN": 22.5, "LAK": 22.9, "HSE06": 22.9}, "η": {"r²SCAN": 0.63, "LAK": 0.61, "HSE06": 0.64}}], "other_atoms_within_4_Å": {"columns": "the atom (and its neighbours), its distance from the defect in Å, C_Q in MHz in the perfect film in r²SCAN, the same here in r²SCAN, LAK and HSE06, and η here in r²SCAN", "rows": ["O 146 (InZn3) 2.11 1.32 -2.09 -2.03 -2.15 0.65", "O 113 (In2Zn2) 2.45 -1.95 -1.95 -1.83 -2.00 0.62", "Zn 71 (5 O) 2.47 6.9 16.9 17.5 17.3 0.25", "Zn 61 (4 O) 2.47 -15.8 18.1 18.5 18.6 0.54", "Zn 45 (4 O) 2.51 20.3 18.5 18.8 18.9 0.73", "Zn 50 (4 O) 2.80 22.4 24.5 25.0 24.7 0.13", "O 103 (In2Zn) 2.95 5.80 -4.59 -4.28 -4.88 0.98", "O 131 (InZn3) 3.04 -1.90 -1.25 -1.16 -1.36 0.31", "In 18 (6 O) 3.06 227 219 217 230 0.90", "O 93 (In2Zn2) 3.21 -1.38 1.41 1.38 -1.48 0.96", "O 151 (GaZn2) 3.52 5.28 5.33 4.90 5.54 0.24", "O 108 (In3Zn) 3.56 2.18 -1.82 -1.76 -1.86 0.77", "O 75 (In2Zn2) 3.62 4.95 4.60 4.14 4.87 0.47", "O 118 (In2Zn) 3.76 4.33 4.46 4.10 4.69 0.80", "In 29 (5 O) 3.81 184 185 183 196 0.40", "O 126 (In2Zn3, was InZn3) 3.85 -2.05 -2.14 -2.06 -2.21 0.52", "O 157 (InZn3) 3.89 -2.81 -2.56 -2.50 -2.56 0.84", "O 100 (InZn3) 3.92 1.53 1.31 1.38 1.28 0.74", "O 94 (In2Zn2) 3.93 4.23 4.13 3.92 4.28 0.33", "In 4 (5 O) 3.96 -128 -168 -166 -177 0.91", "Zn 59 (5 O) 3.97 24.9 -24.4 -24.9 -25.3 0.96"]}, "run_times": ["r²SCAN ground state, with core levels and field gradients, in VASP, 2 runs (162 to 163 atoms): 504 to 580 s each on 16 vCPUs (AMD EPYC, Intel Xeon).", "LAK ground state, with core levels and field gradients, in VASP (163 atoms): 710 s on 16 vCPUs (AMD EPYC).", "HSE06 ground state, with core levels and field gradients, in VASP (163 atoms): 2,758 s on 16 vCPUs (Intel Xeon)."]}